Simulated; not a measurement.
{"formula": "K6AuI5", "space_group": "C2/m", "property": "orbital make-up of the electronic states", "method": {"name": "r²SCAN+rVV10, with Löwdin's projections of the states", "program": "our DFT code", "known_error": "In our tests on 61 crystals, our DFT code and VASP agreed within 0.05 eV on a centre and 1 point on a share nine times in ten, but another choice of orbitals often changes a share by 10 to 60% of itself, and typically moves a centre by 0.1 eV, or by 0.3 for an early metal's d and 0.7 for a metal's p."}, "notes": ["Our DFT code projects the states on free atoms' orbitals, made orthogonal by Löwdin's method, and our own script averages over energy, so counts and shares are approximate.", "A shell's centre is the mean energy of the middle 80% of its filled states, over all its element's atoms, and its marks are the means around their 10% and 90% points. Its count includes its share of the bonds, so a formally empty shell has one too.", "Energies are from the valence-band top, and states are counted down to −12 eV, or −17 for K 3p and I 5p. A shell may have gaps between its marks, so its centre is a mean and needn't be a level. Weight in a distant band can pull a mark far out, and the centre too.", "The shares of the highest filled and the lowest empty state are means over any states that are degenerate with them. Those within 0.3 eV can differ, since a flatter band nearby can outweigh that state.", "These states are calculated without spin–orbit coupling, which would split Au 5d and I 5p.", "The remaining notes are on the crystal's structure and ground state.", "In our tests on compounds of Rh, Ir, Pd, Pt or Au with oxygen or a halogen, the gap in r²SCAN+rVV10 was typically 30 to 50% narrower than HSE06's, which may itself be too wide.", "With spin–orbit coupling a gap in r²SCAN+rVV10 is usually too narrow, so it needn't be nearer the real one than the gap without."], "caution": "Some of these results are doubtful; see the notes after them.", "values": {"filled_shells": {"K 3p": {"electrons_per_atom": 6.0, "centre_eV": -12.47, "lower_mark_eV": -12.6, "upper_mark_eV": -12.4}, "Au 5d": {"electrons_per_atom": 10.0, "centre_eV": -0.85, "lower_mark_eV": -1.0, "upper_mark_eV": -0.7}, "I 5p": {"electrons_per_atom": 5.7, "centre_eV": -0.84, "lower_mark_eV": -1.4, "upper_mark_eV": -0.5}}, "shares_within_0.3_eV_of_the_valence_band_top_percent": {"I 5p": 22, "the rest": 78}, "shares_within_0.3_eV_of_the_conduction_band_bottom_percent": {"I 5p": 4, "the rest": 96}, "shares_of_the_highest_filled_state_percent": {"I 5p": 21, "the rest": 79}, "shares_of_the_lowest_empty_state_percent": {"I 5p": 3, "the rest": 97}}, "structure": {"cell": {"a": 8.502, "b": 14.726, "c": 8.502, "beta": 109.49}, "sites": [["K", "4i", 0.2426, 0, 0.7534], ["K", "8j", 0.244, 0.1625, 0.2449], ["Au", "2a", 0, 0, 0], ["I", "2d", 0, 0.5, 0.5], ["I", "4g", 0, 0.3337, 0], ["I", "4h", 0, 0.169, 0.5]], "relaxed_in": "r²SCAN+rVV10", "starting_structure": "a calculated one from the Alexandria database"}, "ground_state": {"method": "r²SCAN+rVV10", "program": "our DFT code", "energy_above_hull_meV_per_atom": 27, "magnetic_order": "none"}, "notes_on_the_results": {"notes": ["The highest energy at which K 3p holds most of the states is −12.40 eV, and the next band begins 1.30 eV above that.", "The rest of the states lies in shells that aren't named, such as most elements' outer s, or in no orbital, as between the atoms. At the valence-band top and conduction-band bottom it is so large that the named shells are a poor description. Most metals' empty p shells aren't projected on, so their neighbours' counts and shares take in part of that weight."]}, "run_times": {"this_property": ["Our DFT code, r²SCAN+rVV10 single point with density of states (12 atoms, 48 k-points, 448-point k-mesh for the density of states): 2.1 min on 16 vCPUs (Intel Xeon)."]}}